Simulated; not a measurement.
{"formula": "C14H12MnN6O6", "space_group": "P2_1/c", "property": "magnetic ground state among collinear orders", "method": {"name": "r²SCAN+rVV10", "program": "dft", "known_error": "On insulators without a U in our tests, it told rightly whether a magnet has a net moment or is an antiferromagnet in 124 of 135, missed measured ordered moments by 0.4 μB on average, and gave an order to 9 of 22 that really have none. Its competing phases and elements may have used any of our builds. Put on one zero, their energies agreed within 0.13 meV per atom in nine of ten, but about one magnetic run in fifty ended in another state."}, "notes": ["The moments are spins alone, and a site's is that within a sphere whose radius is about 0.4 of its atom's shortest bond.", "Without a U, the gap in r²SCAN+rVV10 of a compound with moments on an open d shell can be several times too narrow."], "caution": "Some of these results are doubtful; see the notes after them.", "values": {"magnetic_order": "ferromagnetic", "kind_of_order_is_decided_in_this_method": false, "net_moment_μB_per_formula_unit": 5.0, "magnetisation_T": 0.16, "site_moments_μB": {"Mn": 4.22}, "list_of_orders": [{"order": "spins opposed in all of the Mn–Mn pairs at 5.24 Å, half at 5.91 Å and none at 13.01 Å", "energy_meV_per_magnetic_atom": -0.3}, {"order": "spins opposed in all of the Mn–Mn pairs at 5.24 Å, half at 5.91 Å and all at 13.01 Å", "energy_meV_per_magnetic_atom": -0.3}, {"order": "spins opposed in none of the Mn–Mn pairs at 5.24 Å, none at 5.91 Å and all at 13.01 Å", "energy_meV_per_magnetic_atom": 0.0}, {"order": "parallel spins", "energy_meV_per_magnetic_atom": 0}]}, "structure": {"cell": {"a": 13.006, "b": 5.242, "c": 10.594, "beta": 100.05}, "sites": [["Mn", "2a", 0, 0, 0], ["C", "4e", 0.1913, 0.2406, 0.9437], ["C", "4e", 0.1992, 0.7003, 0.1592], ["C", "4e", 0.231, 0.0424, 0.036], ["C", "4e", 0.3057, 0.6602, 0.2021], ["C", "4e", 0.3385, 0.0201, 0.0777], ["C", "4e", 0.3764, 0.6771, 0.6614], ["C", "4e", 0.4073, 0.2096, 0.0365], ["O", "4e", -0.0048, 0.2269, 0.6554], ["O", "4e", 0.0904, 0.2598, 0.9045], ["O", "4e", 0.498, 0.7258, 0.4185], ["N", "4e", 0.1621, 0.6147, 0.5781], ["N", "4e", 0.255, 0.1026, 0.3998], ["N", "4e", 0.3593, 0.1257, 0.4463], ["H", "4e", 0.0343, 0.2236, 0.7434], ["H", "4e", 0.0419, 0.5636, 0.8629], ["H", "4e", 0.1416, 0.5787, 0.1917], ["H", "4e", 0.3315, 0.5059, 0.268], ["H", "4e", 0.4049, -0.0209, 0.4224], ["H", "4e", 0.4596, 0.6976, 0.6939]], "relaxed_in": "r²SCAN+rVV10", "starting_structure": "a measured one from the Crystallography Open Database"}, "ground_state": {"method": "r²SCAN+rVV10", "program": "dft", "energy_above_hull_meV_per_atom": 207}, "notes_on_the_results": {"notes": ["By their coarse meshes of k-points, the list's energies can be several meV off.", "The lowest orders that were compared lie within 1 meV per magnetic atom of each other, so in this method the crystal would order only below about 10 K, if at all, unless other pairs of spins couple more strongly.", "The magnetic order is undecided, since the lowest states are too close to rank with confidence. One of them has opposed spins and no net moment, and the values are for another.", "No state is clearly lower than this one, of those found from eight collinear starts. The list's distances and energies, per Mn, are from rougher runs with fewer k-points, on the structure relaxed from parallel spins. With the full k-points, and relaxed only where that promised a gain, the best other state lies 0.3 meV per Mn lower. That is so slight that parallel spins are shown by convention. In the rougher runs, an opposed order at −0.3 meV per Mn has a gap in r²SCAN+rVV10 that is 0.06 eV wider than parallel spins'. The list leaves out further states, from +0.1 up."]}}